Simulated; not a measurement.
{"formula": "YNiSi3", "space_group": "Cmmm", "property": "relaxed structure and formation energy", "method": {"name": "r²SCAN", "program": "dft", "known_error": "On alloys and other crystals with few anions or none in our tests, it missed measured formation enthalpies by 0.05 eV per atom and volumes by 1.5% on average."}, "notes": ["A learned potential took the relaxation's first steps, and DFT finished it. No distortion of lower symmetry was looked for, except any that an order of spins or orbitals brings, so the crystal may be unstable against one.", "The hull is built from a list of measured and predicted phases of these elements, in the same method. Most of those were relaxed by a learned potential and then loosely by DFT, which in a few left the potential's cell as it was.", "In our tests the cohesive energies of 22 transition metals missed by 0.4 eV per atom on average, and a compound carries its elements' errors in proportion.", "The states at the Fermi level are averaged over about 0.1 eV.", "A label such as Si1 counts that element's sites, in the structure's order.", "The formation energy is relative to hcp Y (ferromagnetic in r²SCAN, unlike the real metal; the moments lower it by about 40 meV per atom), ferromagnetic fcc Ni and diamond Si.", "Our list of phases has no other structure of this formula, so none was compared."], "structure": {"cell": {"a": 3.928, "b": 20.924, "c": 3.954}, "sites": [["Y", "4i", 0, 0.1689, 0], ["Ni", "4j", 0, 0.3903, 0.5], ["Si", "4i", 0, 0.4438, 0], ["Si", "4j", 0, 0.0562, 0.5], ["Si", "4j", 0, 0.2824, 0.5]], "relaxed_in": "r²SCAN", "before_relaxation": {"source": "a calculated one from the Materials Project", "space_group": "Cmmm", "cell": {"a": 3.916, "b": 20.938, "c": 3.96}, "sites": [["Y", "4i", 0, 0.1688, 0], ["Ni", "4j", 0, 0.3902, 0.5], ["Si", "4i", 0, 0.4438, 0], ["Si", "4j", 0, 0.0562, 0.5], ["Si", "4j", 0, 0.2825, 0.5]]}}, "values": {"formation_energy_eV_per_atom": -0.71, "energy_above_hull_meV_per_atom": 0, "cohesive_energy_eV_per_atom": 5.26, "band_gap_eV": 0.0, "states_at_fermi_level_per_eV_per_atom": 0.24, "unenhanced_sommerfeld_coefficient_mJ_per_K2_per_mol_of_atoms": 0.58, "density_g_per_cm3": 4.74, "volume_Å3_per_atom": 16.25, "magnetic_order": "none", "dimensions_of_bonding": 3, "is_polar": false, "nearest_neighbours_Å": {"Ni–Si": 2.26, "Y–Si": 2.97}, "neighbours": {"Y": "10 Si at 2.97 to 3.09 Å and 4 Ni at 3.05 Å", "Ni": "5 Si (3 at 2.26 and 2 at 2.27 Å) and 4 Y at 3.05 Å", "Si1": "2 Ni at 2.27 Å, 1 Si at 2.35 Å and 2 Y at 3.07 Å [4 more Si at 2.79 Å]", "Si2": "2 Ni at 2.26 Å, 1 Si at 2.35 Å and 2 Y at 3.08 Å [4 more Si at 2.79 Å]", "Si3": "1 Ni at 2.26 Å, 2 Si at 2.39 Å and 6 Y (4 at 2.97 and 2 at 3.09 Å)"}, "shortest_distances_of_other_pairs_Å": {"Y–Y": 3.92, "Ni–Ni": 3.93}, "lowest_mixture_of_other_formulas": [{"formula": "YNiSi2", "space_group": "Cmcm", "share_of_atoms": 0.8, "formation_energy_eV_per_atom": -0.872, "structure_is_from": "the Materials Project"}, {"formula": "Si", "share_of_atoms": 0.2}], "energy_above_that_mixture_meV_per_atom": -12}, "measured": ["The measured Debye temperature is 466 K, from the low-temperature heat capacity, on single crystals (Arantes et al., Physical Review B, 2019).", "The measured electron–phonon coupling is 0.43, by McMillan's formula with a μ* of 0.125, from the critical temperature, on single crystals (Arantes et al., Physical Review B, 2019).", "The measured superconducting critical temperature is 1.36 K, by magnetisation, heat capacity and resistivity, on single crystals (Arantes et al., Physical Review B, 2019).", "Measured on YSi3Ni (Amm2): volume 16.59 Å³/atom (diffraction)."], "notes_on_the_results": {"notes": ["The relaxed crystal is itself among the listed phases, one from the Materials Project, and the Materials Project or the COD lists a sample in its space group.", "No lower state came from starting with parallel spins."]}, "run_times": {"relaxation_and_ground_state": ["r²SCAN single point, 5 runs (10 atoms): from 7 s (243 k-points, light settings) to 32 s (243 k-points, spin-polarised, light settings) on 4 vCPUs (AMD EPYC), summing to 82 s.", "r²SCAN relaxation (10 atoms, 240 k-points, 6 steps): 27 s on 16 vCPUs (AMD EPYC).", "r²SCAN single point with band energies (10 atoms, 280 k-points, bands at 270 k-points): 9 s on 16 vCPUs (AMD EPYC).", "Together these used 15 vCPU-minutes."]}}